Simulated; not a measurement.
{"material": "amorphous SiO₂/largely crystalline HfO₂ with an oxide layer of 50% Eu and 50% Nb", "family": "dipole layers between amorphous silica and largely crystalline hafnia", "design": {"dopant": "Eu", "codopant": "Nb", "share": 50}, "added_cations_1e14_per_cm2": {"Eu": 3.63, "Nb": 3.63}, "method": "Learned potentials made this structure. NEP89 quenched the two films, and PET-MAD relaxed them, and then, with every mass set to 25 u, melted the middle of the stack at 5000 K, held it at 3200 K for 4.5 ps, cooled it to 1400 K in 9 ps and then to 100 K, and relaxed it. r²SCAN in VASP at 420 eV (PAW, Γ point, dipole correction) then relaxed it for up to 12 steps, towards 0.12 eV/Å. Atoms tagged 0 stayed where the potentials put them, and those tagged 2 moved as one body. A threshold shift is the vacuum step of a blank, which is the same stack with a layer of HfO₂, less this stack's. The learned potential is poor for open 4f shells, so it melted Y in place of Eu, and only the DFT relaxation tells the two apart. There Eu is trivalent, with its 4f electrons held in the core, so their levels are left out of the gap. Our DFT code has no PAW file of Eu, Gd or Yb with 4f in the core, so VASP calculated these cells. The undoped ones are our DFT code's.", "check_against_measurements": "This method missed its check: for six elements, differences between mean shifts were 0.32 V off, where 0.25 was allowed and predicting no change gives 0.44. That supports a large change's direction, and not its size. The other quantities are unchecked. No measured shift was compared for Eu. No measured shift was compared for Nb.", "limits": "There is no silicon channel, gate metal or fixed charge, and the layer was put at the interface by hand. The potentials have no explicit long-range electrostatics. PET-MAD's energies favour large dipoles more than r²SCAN's do, so it probably exaggerates differences between layers. The slab's free faces can set its gap. The melt's height is fixed by an assumed volume for each oxide, which the added thickness mostly repeats.", "note": "This is one small glass. Its step scatters from glass to glass by 0.6 to 1.2 V, depending on the layer, so only the mean of many is a prediction. A state's shares are of its weight inside VASP's PAW spheres, and another division would give other shares.", "zero_of_the_shifts": "The blank only adds HfO₂ to HfO₂, which should shift nothing, yet its vacuum step lies 0.26 ± 0.05 V from that of the stack with no layer, for an unknown cause. So the zero of these shifts is unsure by about that much, and those from the blank were mostly more negative than the measured ones. This layer's mean shift is negative from the blank and positive from the stack with no layer, so the calculation doesn't show which way it moves a threshold.", "threshold_shift_of_all_cells_V": {"mean": -0.213, "standard_error": 0.067, "cells": 127, "mean_from_the_stack_with_no_layer": 0.052}, "r2SCAN": {"vacuum_step_hafnia_less_silica_eV": -0.863, "slab_gap_eV": 3.272, "highest_filled_state_shares": {"Si": 0.0, "O": 0.91, "Hf": 0.08, "Eu": 0.0, "Nb": 0.01}, "lowest_empty_state_shares": {"Si": 0.0, "O": 0.16, "Hf": 0.05, "Eu": 0.05, "Nb": 0.75}, "threshold_shift_V": -0.51, "largest_force_left_eV_per_angstrom": 0.067, "dopants": {"Eu": {"effective_coordination_number": 5.03, "oxygen_bond_angstrom": 2.281, "share_of_its_oxygens_on_Si": 0.26, "share_of_its_oxygens_on_Hf": 0.63}, "Nb": {"effective_coordination_number": 4.54, "oxygen_bond_angstrom": 1.936, "share_of_its_oxygens_on_Si": 0.15, "share_of_its_oxygens_on_Hf": 0.65}}, "Si_O_Si_bridges": 43, "oxygens_on_one_Si": 10, "O_O_bonds": 0}, "structure_from_the_learned_potentials": {"cell_angstrom": [10.5, 10.5, 30.0], "elements": "Si Si Si O Si O Si O O O O Si Si Si Si O O Si O Si Si O O Si O Si O O Si O O Si O Si O Si Si O Si Si Si O O O O O O O O Si O O O O Si O O O O O O O O O O O O O O O O O O Hf Hf O O O O O O O O O Hf O O O O O O O O Hf O O O Hf O Hf O O Hf O Hf Hf Hf O O O Hf O O Hf Hf O O Hf O O Hf Hf O O O Hf Hf O O Hf Hf O Hf O O O O Hf Hf O O Hf O O O O Eu O O O O O O O O O Nb Eu Nb Eu Nb O O Nb O O Eu O", "tags": "101111000111011101011101101001101000010001110000010101001001000001010111211112112111222122212111221211221122222222112222112121111211212112121221111111111111111111111111", "positions_angstrom": [[2.512, 6.106, 11.753], [4.583, 10.281, 6.393], [5.386, 6.128, 11.273], [2.665, 9.041, 12.103], [1.063, 8.627, 12.06], [8.297, 3.755, 10.36], [7.96, 3.932, 8.778], [3.571, 0.845, 5.635], [2.392, 4.998, 7.897], [2.079, 1.964, 12.302], [5.705, 6.953, 9.912], [8.293, 6.714, 12.192], [2.43, 1.911, 6.152], [3.479, 1.236, 11.859], [4.421, 3.328, 10.486], [3.24, 0.732, 10.284], [4.439, 0.126, 7.996], [1.71, 3.299, 11.461], [9.932, 1.533, 7.651], [9.226, 2.526, 10.93], [5.688, 1.551, 19.825], [4.082, 6.279, 12.294], [4.771, 2.489, 9.173], [3.592, 9.319, 13.443], [5.315, 4.614, 10.722], [3.667, 1.329, 8.797], [2.899, 6.359, 10.166], [2.744, 3.464, 5.724], [8.448, 7.494, 6.95], [8.662, 3.253, 15.235], [4.965, 8.538, 13.718], [3.612, 7.319, 6.68], [1.942, 4.669, 12.284], [7.721, 10.218, 6.211], [0.664, 5.128, 6.031], [2.115, 6.365, 8.728], [6.062, 6.389, 8.418], [8.724, 2.302, 12.45], [2.249, 4.91, 6.272], [8.604, 1.15, 8.505], [9.87, 1.815, 6.047], [2.805, 3.525, 10.276], [0.318, 8.634, 10.564], [8.86, 6.856, 10.674], [9.361, 3.34, 5.71], [0.924, 1.578, 5.582], [7.606, 2.42, 8.32], [9.434, 7.773, 8.227], [8.337, 8.736, 5.909], [10.038, 7.457, 9.708], [4.711, 6.505, 7.558], [4.63, 2.39, 11.779], [7.852, 10.403, 7.824], [8.464, 7.991, 13.111], [9.651, 4.77, 6.453], [9.295, 4.494, 8.026], [0.602, 6.313, 9.305], [6.132, 10.405, 5.866], [3.072, 6.178, 5.624], [8.932, 5.363, 12.909], [4.128, 8.732, 6.094], [7.008, 7.414, 7.643], [8.808, 6.131, 6.119], [6.715, 4.896, 8.408], [2.352, 7.602, 7.689], [0.307, 9.43, 13.201], [8.712, 0.802, 5.468], [1.308, 7.015, 12.326], [2.51, 1.845, 7.779], [9.022, 1.151, 10.076], [6.661, 6.413, 12.229], [0.232, 3.09, 10.878], [8.672, 1.652, 24.459], [1.379, 5.049, 18.041], [3.291, 10.333, 20.423], [10.256, 5.399, 16.589], [5.533, 4.617, 17.004], [8.642, 3.403, 22.504], [1.516, 9.671, 17.115], [7.331, 8.635, 20.565], [0.987, 8.638, 24.532], [4.588, 8.656, 20.818], [4.578, 5.146, 20.759], [8.061, 4.802, 17.685], [4.796, 5.14, 22.989], [8.675, 8.644, 24.468], [8.639, 10.391, 22.512], [9.751, 5.193, 20.996], [5.916, 3.394, 22.692], [3.426, 1.645, 24.471], [8.644, 6.902, 22.503], [3.165, 4.09, 18.094], [0.672, 6.897, 22.703], [1.272, 1.164, 17.752], [1.994, 5.47, 19.974], [9.866, 8.591, 20.727], [3.427, 8.635, 24.459], [7.386, 6.893, 24.085], [9.724, 1.639, 20.904], [10.052, 5.148, 22.99], [9.972, 1.146, 16.507], [4.669, 8.841, 17.212], [7.38, 3.398, 24.085], [3.392, 6.874, 22.511], [3.355, 6.86, 20.371], [8.71, 10.389, 20.287], [10.052, 8.643, 23.002], [3.386, 10.397, 22.514], [3.387, 3.385, 22.505], [3.425, 5.131, 24.465], [10.052, 1.646, 22.997], [0.985, 1.646, 24.527], [0.982, 5.146, 24.523], [7.383, 10.395, 24.093], [5.971, 8.672, 19.096], [8.08, 10.117, 15.382], [0.664, 3.396, 22.706], [2.136, 10.392, 24.102], [6.236, 8.641, 24.516], [0.665, 10.393, 22.719], [5.985, 5.184, 18.868], [9.572, 3.393, 17.048], [6.231, 5.144, 24.514], [3.187, 1.448, 17.121], [8.672, 5.152, 24.456], [8.559, 6.818, 20.4], [7.836, 0.817, 16.991], [7.147, 1.416, 20.431], [10.265, 10.388, 18.899], [2.135, 6.888, 24.096], [0.471, 8.506, 18.646], [9.742, 8.184, 16.768], [4.795, 1.645, 22.994], [5.035, 0.138, 19.223], [6.233, 1.651, 24.518], [7.398, 4.935, 20.262], [4.796, 6.882, 18.953], [4.803, 8.639, 22.992], [8.913, 3.433, 20.278], [5.911, 10.395, 22.708], [2.172, 8.695, 19.923], [2.136, 3.392, 24.093], [5.918, 6.89, 22.694], [7.519, 9.992, 18.416], [10.43, 3.884, 18.982], [5.351, 2.945, 19.034], [6.95, 8.541, 14.464], [8.464, 2.284, 18.343], [1.068, 3.101, 16.996], [4.084, 3.453, 15.24], [3.622, 6.706, 15.646], [6.075, 1.695, 16.649], [1.94, 7.134, 17.73], [2.154, 1.299, 19.638], [9.875, 6.768, 18.843], [7.335, 6.717, 15.681], [3.114, 8.226, 16.489], [3.172, 3.451, 20.227], [4.478, 2.785, 16.864], [5.186, 5.329, 15.027], [8.176, 3.76, 13.558], [7.27, 7.021, 18.548], [2.674, 9.183, 14.813], [8.688, 6.499, 17.042], [4.017, 0.348, 13.079], [6.434, 4.043, 13.68], [10.333, 9.733, 15.266], [4.48, 1.649, 20.96]]}, "structure_after_r2SCAN": {"cell_angstrom": [10.5, 10.5, 30.0], "elements": "Si Si Si O Si O Si O O O O Si Si Si Si O O Si O Si Si O O Si O Si O O Si O O Si O Si O Si Si O Si Si Si O O O O O O O O Si O O O O Si O O O O O O O O O O O O O O O O O O Hf Hf O O O O O O O O O Hf O O O O O O O O Hf O O O Hf O Hf O O Hf O Hf Hf Hf O O O Hf O O Hf Hf O O Hf O O Hf Hf O O O Hf Hf O O Hf Hf O Hf O O O O Hf Hf O O Hf O O O O Eu O O O O O O O O O Nb Eu Nb Eu Nb O O Nb O O Eu O", "tags": "101111000111011101011101101001101000010001110000010101001001000001010111211112112111222122212111221211221122222222112222112121111211212112121221111111111111111111111111", "positions_angstrom": [[2.479, 6.131, 11.744], [4.583, 10.281, 6.393], [5.389, 6.131, 11.265], [2.673, 9.064, 11.956], [1.062, 8.684, 11.942], [8.309, 3.742, 10.358], [7.96, 3.932, 8.778], [3.571, 0.845, 5.635], [2.392, 4.998, 7.897], [2.11, 2.014, 12.315], [5.701, 6.962, 9.906], [8.305, 6.71, 12.187], [2.43, 1.911, 6.152], [3.484, 1.259, 11.848], [4.447, 3.341, 10.485], [3.214, 0.764, 10.278], [4.439, 0.126, 7.996], [1.708, 3.328, 11.452], [9.932, 1.533, 7.651], [9.246, 2.507, 10.92], [5.647, 1.616, 19.624], [4.067, 6.227, 12.278], [4.771, 2.489, 9.173], [3.544, 9.306, 13.334], [5.356, 4.619, 10.706], [3.667, 1.329, 8.797], [2.891, 6.392, 10.163], [2.744, 3.464, 5.724], [8.448, 7.494, 6.95], [8.455, 3.186, 15.242], [4.872, 8.458, 13.622], [3.612, 7.319, 6.68], [1.852, 4.717, 12.257], [7.721, 10.218, 6.211], [0.664, 5.128, 6.031], [2.115, 6.365, 8.728], [6.062, 6.389, 8.418], [8.76, 2.253, 12.437], [2.249, 4.91, 6.272], [8.604, 1.15, 8.505], [9.87, 1.815, 6.047], [2.835, 3.577, 10.304], [0.322, 8.62, 10.459], [8.859, 6.808, 10.656], [9.361, 3.34, 5.71], [0.924, 1.578, 5.582], [7.606, 2.42, 8.32], [9.434, 7.773, 8.227], [8.337, 8.736, 5.909], [10.03, 7.414, 9.687], [4.711, 6.505, 7.558], [4.656, 2.385, 11.762], [7.852, 10.403, 7.824], [8.516, 8.031, 13.037], [9.651, 4.77, 6.453], [9.295, 4.494, 8.026], [0.596, 6.27, 9.287], [6.132, 10.405, 5.866], [3.072, 6.178, 5.624], [8.909, 5.364, 12.925], [4.128, 8.732, 6.094], [7.008, 7.414, 7.643], [8.808, 6.131, 6.119], [6.715, 4.896, 8.408], [2.352, 7.602, 7.689], [0.303, 9.587, 12.99], [8.712, 0.802, 5.468], [1.304, 7.086, 12.31], [2.51, 1.845, 7.779], [9.024, 1.135, 10.068], [6.651, 6.461, 12.232], [0.254, 3.061, 10.837], [8.644, 1.717, 24.26], [1.366, 5.14, 17.844], [3.285, 10.383, 20.242], [10.244, 5.444, 16.425], [5.521, 4.741, 16.792], [8.614, 3.468, 22.306], [1.517, 9.754, 17.0], [7.312, 8.712, 20.357], [0.959, 8.703, 24.334], [4.567, 8.725, 20.63], [4.543, 5.228, 20.582], [8.051, 4.865, 17.541], [4.768, 5.205, 22.79], [8.647, 8.709, 24.27], [8.611, 10.456, 22.314], [9.71, 5.268, 20.804], [5.888, 3.458, 22.494], [3.398, 1.71, 24.272], [8.617, 6.967, 22.304], [3.168, 4.229, 17.883], [0.644, 6.961, 22.504], [1.264, 1.25, 17.596], [1.973, 5.58, 19.765], [9.84, 8.661, 20.542], [3.4, 8.7, 24.26], [7.358, 6.958, 23.886], [9.686, 1.714, 20.717], [10.024, 5.213, 22.791], [9.969, 1.277, 16.406], [4.71, 8.855, 16.99], [7.352, 3.463, 23.886], [3.365, 6.939, 22.312], [3.354, 6.926, 20.193], [8.671, 10.475, 20.092], [10.024, 8.708, 22.803], [3.358, 10.462, 22.315], [3.359, 3.449, 22.306], [3.398, 5.196, 24.266], [10.024, 1.711, 22.798], [0.957, 1.711, 24.328], [0.954, 5.211, 24.324], [7.355, 10.46, 23.894], [5.962, 8.751, 18.901], [8.083, 10.301, 15.213], [0.636, 3.461, 22.508], [2.109, 10.456, 23.904], [6.208, 8.706, 24.318], [0.637, 10.458, 22.52], [5.944, 5.247, 18.674], [9.575, 3.463, 16.922], [6.203, 5.209, 24.315], [3.14, 1.54, 16.929], [8.644, 5.217, 24.257], [8.525, 6.874, 20.215], [7.796, 0.968, 16.819], [7.099, 1.46, 20.252], [10.218, 10.454, 18.725], [2.107, 6.952, 23.897], [0.438, 8.584, 18.535], [9.724, 8.262, 16.605], [4.767, 1.71, 22.796], [4.998, 0.198, 19.017], [6.205, 1.716, 24.319], [7.365, 5.012, 20.06], [4.784, 6.955, 18.779], [4.776, 8.704, 22.793], [8.883, 3.506, 20.094], [5.883, 10.46, 22.51], [2.159, 8.763, 19.754], [2.108, 3.457, 23.895], [5.89, 6.955, 22.495], [7.473, 10.099, 18.206], [10.43, 3.947, 18.825], [5.314, 3.023, 18.849], [6.927, 8.689, 14.334], [8.422, 2.383, 18.211], [1.069, 3.199, 16.853], [4.028, 3.575, 15.002], [3.408, 6.72, 15.478], [6.028, 1.781, 16.459], [1.866, 7.223, 17.599], [2.129, 1.326, 19.458], [9.839, 6.857, 18.68], [7.285, 6.801, 15.496], [3.062, 8.289, 16.356], [3.062, 3.502, 20.046], [4.433, 2.911, 16.651], [5.122, 5.51, 14.77], [8.113, 3.725, 13.513], [7.238, 7.092, 18.366], [2.567, 9.236, 14.66], [8.657, 6.581, 16.873], [4.029, 0.326, 13.026], [6.359, 4.024, 13.467], [10.357, 9.85, 15.111], [4.455, 1.692, 20.772]]}, "run_times": ["melt and quench of 2 cells with the learned potential PET-MAD, 64 runs (168 atoms): 2,501 to 6,194 s each on 4 vCPUs (AMD EPYC, Intel Xeon).", "r²SCAN relaxation in VASP, 128 runs (168 atoms): 1,434 to 18,487 s each on 16 vCPUs (AMD EPYC, Intel Xeon).", "HSE06 single point in VASP, 4 runs (168 atoms): 1,682 to 2,807 s each on 16 vCPUs (AMD EPYC, Intel Xeon)."]}